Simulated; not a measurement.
{"formula": "BaF2", "space_group": "Fm-3m", "property": "the elastic constants, and the bulk, shear and Young's moduli", "method": {"name": "small strains, starting from the crystal as relaxed in r²SCAN", "program": "VASP 6.6.1", "run_in": "r²SCAN", "as_run": ["VASP strained the relaxed crystal, in r²SCAN."], "in_general": "The cell is strained slightly along each independent direction, its atoms are relaxed, and the elastic constants are read from the stresses, in the ground state's own method and magnetic order. The moduli are Hill's means for a dense polycrystal at 0 K. They say how a perfect crystal gives at first, and nothing of when it yields or breaks. Our DFT code, VASP or ABINIT gives the forces and stresses, and our own scripts fit the constants to them. Outside our DFT code they also relax the atoms, and they correct VASP's stress for its cutoff."}, "notes": ["VASP strained the relaxed crystal, in r²SCAN."], "structure": {"cell": {"a": 6.195}, "sites": [["Ba", "4a", 0, 0, 0], ["F", "8c", 0.25, 0.25, 0.25]], "relaxed_in": "r²SCAN", "starting_structure": "a measured one from the Crystallography Open Database"}, "values": {"bulk_modulus_in_GPa": 61, "shear_modulus_in_GPa": 25, "Young's_modulus_in_GPa": 67}, "notes_on_the_results": {"notes": ["Elastic constants in GPa (atoms relaxed under strains of about 1%): C₁₁ = 93.7, C₁₂ = 44.3, C₄₄ = 25.8.", "A polycrystal, by Hill's mean: bulk modulus 60.8 GPa, shear modulus 25.4 GPa, Young's modulus 66.8 GPa, Poisson's ratio 0.32."]}, "run_times": {"this_calculation": ["The learned potential PET-OMat, finite-difference Hessian to precondition DFT's relaxation, 2 runs (3 atoms): 12 s each on 4 vCPUs (AMD EPYC).", "VASP, r²SCAN relaxation in a fixed cell for the elastic constants, 2 runs (3 atoms, 7×7×7 k-mesh, 3 steps): 1.7 to 2.1 min each on 4 vCPUs (Intel Xeon).", "Together these used 17 vCPU-minutes."]}}